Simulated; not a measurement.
{"formula": "RbY(SO4)2", "space_group": "P-3", "property": "Bader charges", "method": {"name": "r²SCAN, with Bader's analysis of the density", "program": "our DFT code", "known_error": "In our tests on over 100 crystals, our DFT code's and VASP's mean charges of an element differed by 0.01 e in the median, and by about 0.3 e at most, in perchlorates, where our DFT code's match a calculation with all the electrons."}, "notes": ["A Bader charge is not an oxidation state: in a salt it's usually smaller, and in an alloy it also counts how the atoms share the space.", "Our own script averages the atoms' charges, and gives any maximum of the density on a bond between two like atoms of a non-metal or metalloid to those atoms.", "The remaining notes are on the crystal's structure and ground state.", "The gap in r²SCAN is typically 20 to 30% too narrow, by our tests."], "caution": "The crystal's structure or ground state is in some doubt; see the notes after the results.", "structure": {"cell": {"a": 5.239, "c": 8.319}, "sites": [["Rb", "1a", 0, 0, 0], ["Y", "1b", 0, 0, 0.5], ["S", "2d", "1/3", "2/3", 0.2708], ["O", "2d", "1/3", "2/3", 0.0969], ["O", "6g", 0.1035, 0.376, 0.3345]], "relaxed_in": "r²SCAN", "starting_structure": "a calculated one from the Alexandria database"}, "values": {"mean_charges_e": {"Rb": 0.92, "Y": 2.38, "S": 4.11, "O": -1.44}, "mean_basin_volumes_Å3": {"Rb": 27.3, "Y": 12.6, "S": 3.5, "O": 17.7}}, "ground_state": {"method": "r²SCAN", "program": "our DFT code", "energy_above_hull_meV_per_atom": 21, "magnetic_order": "none"}, "notes_on_the_results": {"notes": ["The basins leave out 5% of the cell, where the density is under 0.001 electrons per bohr³.", "The remaining notes are on the crystal's structure and ground state.", "The crystal lies 21 meV per atom above another structure of this formula, one built by analogy with a form of RbEuS₂O₈, in space group C2/c."]}, "run_times": {"this_property": ["Our DFT code, r²SCAN single point with Bader charges (12 atoms, 192 k-points): 31 s on 4 vCPUs (Intel Xeon)."]}}